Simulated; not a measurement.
{"formula": "CrO2", "space_group": "P4_2/mnm", "property": "relaxed structure and ground state", "method": {"name": "BLYP", "program": "dft", "in_general": "The crystal is relaxed with density functional theory in a plane-wave PAW code, using BLYP, a GGA functional, with spin. DFT starts from a learned potential's guess (PET-MAD or PET-OMat) where that lies near the starting structure, and from the starting structure too where the guess goes far. A few collinear magnetic orders are tried wherever a moment survives, and the relaxation keeps the starting symmetry unless such an order lowers it. All this is at 0 K, for perfectly ordered crystals, without zero-point energy, spin–orbit coupling, a Hubbard U or long-range dispersion forces.", "caveats": ["The ground state's runs didn't search the filling of the open d or f shell, so a state of lower energy, perhaps with a gap, may have been missed."]}, "values": {"volume_Å3_per_atom": 9.9, "density_g_per_cm3": 4.7, "formation_energy_eV_per_atom": -2.03, "band_gap_eV": 0.0, "magnetic_order": "ferromagnetic", "net_spin_moment_μB_per_formula_unit": 2.0, "largest_atomic_spin_moment_μB": 1.77}, "structure": {"cell": {"a": 4.489, "c": 2.947}, "sites": [["Cr", "2a", 0, 0, 0], ["O", "4f", 0.3036, 0.3036, 0]], "relaxed_in": "BLYP", "starting_structure": "a measured one from the Crystallography Open Database", "before_relaxation": {"space_group": "P4_2/mnm", "cell": {"a": 4.421, "c": 2.917}, "sites": [["Cr", "2a", 0, 0, 0], ["O", "4f", 0.301, 0.301, 0]]}}, "measured": ["Measured at an unlisted temperature: a = 4.421 Å and c = 2.917 Å (Baur and Khan, Acta Crystallographica B, 1971; COD 9007540). The relaxed volume is 4.2% larger. In the measured cell, the relaxed fractional coordinates put every atom within 0.02 Å of its measured place."], "notes_on_the_results": {"notes": ["Relaxed CrO₂: space group P4_2/mnm, 6 atoms in the primitive cell, 9.90 Å³ per atom, 4.70 g/cm³", "Neighbours: Cr has 6 O at 1.93 Å [CrO₆ octahedron, angles 80 to 100°]. O has 3 Cr at 1.93 Å. The shortest Cr–Cr distance is 2.95 Å.", "Formation energy: −2.030 eV per atom, from antiferromagnetic bcc Cr (space group Im-3m) and O₂ molecules.", "Magnetism: ferromagnetic, with a net moment of 2.00 μB per formula unit (μ₀M = 0.785 T). The moments within atomic spheres, whose radii are about 0.4 of each atom's shortest bond and so grow with it, are Cr 1.77, O −0.06 μB.", "This is the lowest state found from 16 collinear starts. On the structure relaxed from parallel spins, rougher runs with fewer k-points give the states these energies in meV per Cr, by the share of Cr–Cr pairs that are opposed: parallel, 0; none at 2.95 Å, 1/4 at 3.50 Å and half at 4.49 Å, +27; none at 2.95 Å, half at 3.50 Å and half at 4.49 Å, +50; half at 2.95 Å, 1/4 at 3.50 Å and none at 4.49 Å, +54; all at 2.95 Å, half at 3.50 Å and half at 4.49 Å, +126. With each relaxed and with the full k-points, the best other state lies 28 meV per Cr higher. The best other state turns over less often than the simplest orders do, as with two layers up and two down, or unevenly, as with one spin in four. The lowest of those simplest orders lies at +100 meV per Cr with the full k-points. The list leaves out further states, from +100 up.", "Band gap (BLYP): none, so it is a metal. Its electrons could fill whole bands, but these overlap the next by at least 1.07 eV. The density of states at the Fermi level, averaged over about 0.1 eV, is 0.20 per eV per atom. Its spin polarisation is 100%, in favour of the majority spin. It is a half-metal: the minority spin has a gap of 1.58 eV, with the Fermi level 0.89 eV above the gap's lower edge."]}, "run_times": {"this_calculation": ["BLYP single point, 23 runs: from 2 s (6 atoms, 144 k-points, spin-polarised) to 16 s (12 atoms, 160 k-points, spin-polarised, light settings) on 4 vCPUs, summing to 2.7 min.", "BLYP single point, 3 runs (spin-polarised): from 10 s (12 atoms, 756 k-points) to 47 s (24 atoms, 352 k-points) on 16 vCPUs, summing to 69 s.", "BLYP relaxation (6 atoms, 648 k-points, spin-polarised, 6 steps): 27 s on 4 vCPUs (AMD EPYC).", "BLYP relaxation, 4 runs (spin-polarised): from 21 s (12 atoms, 350 k-points, 5 steps) to 56 s (24 atoms, 180 k-points, 7 steps) on 16 vCPUs, summing to 2.5 min.", "BLYP single point with band energies, 2 runs (6 atoms, 1,408 k-points, spin-polarised): 7 s (bands at 14 k-points) and 17 s (bands at 333 k-points) on 4 vCPUs (AMD EPYC).", "Together these used 72 vCPU-minutes."]}}